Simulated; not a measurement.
{"fragment": "cyclo[C(C)CHCHCHCH]", "formula": "C6H4", "face": "Ru(0001)", "about": "Part of a network of reactions for the thermal atomic layer deposition of Ru on itself. The slab was cut from the crystal at rev-vdW-DF2's lattice (a = 2.711, c = 4.276 Å), and is 6.4 Å thick, with its lowest 50% of atoms held. In rev-vdW-DF2's tests of this slab with Cl, CO and an adatom, a finer k-mesh than the energies' moved an energy of adsorption by up to 0.01 eV (0.5%), a wider cell (where the site was the same) by 0.01 eV (0.6%), and more held layers by 0.07 eV (3.3%), where the percentages are of those energies' mean size.", "method": "Plane-wave PAW DFT. rev-vdW-DF2 made the structures and vibrations, from starts that learned potentials proposed, and r²SCAN+rVV10, optB88-vdW and RPBE are single points on those structures. optB88-vdW is close kin to rev-vdW-DF2, so their agreement shows little, and RPBE has no dispersion, so it binds large fragments too weakly. A star marks what is adsorbed. Each fragment is alone in its cell on a clean face, where a film that grows is crowded and rough. Energies are electronic, with no zero-point energy unless they say so. The slab is Ru64, with its lowest 32 atoms held, in a cell of 1.02 nm² by 22.5 Å, with a dipole correction. Its k-mesh is 2×2 shifted for structures and 3×3 shifted for energies, which are extrapolated from a Gaussian smearing of 0.2 eV. Each energy had a search for lower electronic states. rev-vdW-DF2's also tested for a magnet, and the other methods have spin only where it found one. Free molecules and solids were relaxed in rev-vdW-DF2 too, in cells and meshes of their own, and each method has one cutoff for them and the slab. Atoms count as bonded within 1.22 times the sum of their covalent radii plus 0.1 Å, and hollows of different stacking aren't told apart. Wavenumbers are with the slab held still, so by the reduced mass the stretch of a bond to one of its atoms is too low, by up to about half where that atom is much the lighter.", "search": "The learned potential PET-MAD relaxed 112 starts, which were made by docking it at random sites. It then tried 96 changes to the lowest. Another learned potential relaxed 144 more starts. DFT relaxed 3 of the proposed structures.", "known_errors": ["Against 9 binding energies of H, O and small molecules on Ru, Rh and Ir, derived from measurements, the mean absolute error was 0.33 eV (29% of the mean size) in rev-vdW-DF2, 0.49 (43%) in r²SCAN+rVV10, 0.33 (29%) in optB88-vdW and 0.29 (25%) in RPBE. In rev-vdW-DF2, all of them were too strong. RPBE's error is mostly that of NH₃ and two alkanes, which it binds too weakly or not at all. In rev-vdW-DF2, 7 differences between them of over 0.2 eV (0.61 on average) were 25% off, and 100% had the right sign. So rev-vdW-DF2 missed our pass mark (0.2 eV and 25%, with differences under 50% off and 85% right in sign). Trends between faces are barely tested. No measured case had a halogen, a precursor or a large ligand, or was on Mo or a compound.", "A random 75 early fragments were searched again, about three times as hard and from another seed. In rev-vdW-DF2 that found a state over 0.1 eV lower (3% of a mean formation energy) in 6 of them, by at most 0.8 eV. The larger ones among them had had about 50 to 65 starts on PET-MAD, where later ones have 112."], "first_starts_that_became_something_else_on_PET-MAD": {"cyclo[CCH(C)CHCHCH]*": 2, "[C][C]1[CH]2[CH][CH][CH]12*": 1, "cyclo[C(C)CCHCHCH]* + H*": 1}, "formation_energy_eV": {"reaction": "6 CH4(g) → cyclo[C(C)CHCHCHCH]* + 10 H2(g)", "rev-vdW-DF2": 5.16, "r²SCAN+rVV10": 5.81, "optB88-vdW": 5.36, "RPBE": 7.41, "range": "2.25 eV, 38% of their mean size (0.65 eV without RPBE)", "signs": "agree"}, "in_rev-vdW-DF2": {"bonded": "C to 3 Ru; C to 1 Ru (×5)", "bonds_to_the_slab_Å": {"C1–Ru(s)": [2.02, 2.03, 2.1], "C2–Ru(s)": [2.2], "C3–Ru(s)": [2.21], "C5–Ru(s)": [2.49], "C7–Ru(s)": [2.23], "C9–Ru(s)": [2.26]}, "own_bonds_Å": {"C1–C2": 1.45, "C2–C3": 1.5, "C3–C5": 1.43, "C5–C7": 1.45, "C2–C9": 1.46, "C7–C9": 1.47}, "bader_charge_e": -0.78, "bader_charges_e": {"C1": -0.51, "C2": -0.06, "C3": -0.13, "C5": -0.1, "C7": -0.12, "C9": -0.13}, "work_function_eV": {"clean": 5.3, "with_it": 4.61}, "d_band_centre_of_the_bonded_atoms_when_clean_eV": -1.46, "largest_move_of_a_slab_atom_Å": 0.13, "wavenumbers_cm-1": "79 174 226 248 340 418 484 526 576 627 696 722 732 771 791 855 879 953 978 1024 1134 1180 1234 1273 1318 1329 3073 3081 3086 3098", "poses_and_their_eV_above_it_on_the_structures_mesh": [["C to 3 Ru; C to 1 Ru (×5)", 0.0], ["C to 3 Ru; C to 1 Ru (×4)", 0.17]], "structure_Å": "C1 0.00 0.00 1.29; C2 0.58 1.10 2.03; C3 2.05 1.30 2.16; H4 2.70 0.54 2.60; C5 2.28 2.71 2.26; H6 3.21 3.15 2.62; C7 1.03 3.43 2.22; H8 0.90 4.37 2.75; C9 -0.04 2.42 2.13; H10 -1.07 2.59 2.47; Ru(s) -1.46 -0.77 0.12; Ru(s) 1.37 -0.83 0.04; Ru(s) -0.07 1.66 0.01; Ru(s) 2.67 1.60 0.06; Ru(s) 1.28 3.95 0.06"}, "run_times": ["a search for a fragment's poses with the learned potential PET-MAD (74 atoms): 370 s on 16 vCPUs (AMD EPYC).", "relaxations with a learned potential, and not DFT (74 atoms): 19 s on one shared H100.", "rev-vdW-DF2 relaxation of a slab, 4 runs (64 to 74 atoms): 29 to 343 s each on 16 vCPUs (AMD EPYC, Intel Xeon).", "rev-vdW-DF2 single point on a slab, with a search for lower electronic states, 3 runs (64 to 74 atoms): 16 to 310 s each on 16 vCPUs (AMD EPYC).", "r²SCAN+rVV10 single point on a slab, with a search for lower electronic states, 2 runs (64 to 74 atoms): 130 to 241 s each on 16 vCPUs (AMD EPYC).", "optB88-vdW single point on a slab, with a search for lower electronic states, 2 runs (64 to 74 atoms): 32 to 54 s each on 16 vCPUs (AMD EPYC).", "RPBE single point on a slab, with a search for lower electronic states, 2 runs (64 to 74 atoms): 24 to 92 s each on 16 vCPUs (AMD EPYC, Intel Xeon).", "rev-vdW-DF2 force constants of an adsorbate by finite differences in the DFT code, 2 runs (74 atoms): 409 to 488 s each on 16 vCPUs (AMD EPYC)."]}